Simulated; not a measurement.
{"formula": "PbSe", "space_group": "Fm-3m", "property": "point defect", "of": {"defect": "Pb vacancy"}, "method": {"name": "HSE06 supercell at one k-point, with the atoms held where r²SCAN+rVV10 left them after a search in PBEsol, and corrected for its size", "program": "VASP 6.6.1, with our DFT code for the band gap and the permittivities, and pydefect 0.10.1 for the correction", "known_error": "This sort of defect wasn't checked systematically, but donors' levels deeper than 0.1 eV were 0.3 eV from measured ones on average, and anion vacancies' 0.5 eV."}, "notes": ["Charges from +2 to −2 were calculated, in a supercell of 54 atoms whose images lie 13.0 Å apart. There, at one mean-value k-point, away from Γ, VASP relaxed 20 defect structures with PBEsol, and then, with r²SCAN+rVV10, the best at each charge that the defect held. A relaxation stops, often at its first step in the second functional, once it is predicted to gain under 4 meV more in the first or 8 meV in the second, and that gain is counted. One that runs out of steps may have up to 50 meV left. The size correction (after Kumagai and Oba) uses a static permittivity of over 200.", "At a charge of 0 or above, the vacancy's holes can bond the anions around it in many ways. So further starting structures brought those anions together, or moved one towards the empty site. The most promising new structures, if any, were also relaxed in r²SCAN+rVV10, and count where it finds them clearly lower. A still lower one isn't ruled out.", "A shallow level's depth isn't the hybrid's own, since the model takes its mass and permittivity from the study in r²SCAN.", "The remaining notes are on the crystal's structure and ground state.", "Without spin–orbit coupling, the gap in r²SCAN+rVV10 of a compound of Pb, Bi or Po can be far wider than the real one, as it is in PbTe and Bi₂Te₃.", "With spin–orbit coupling a gap in r²SCAN+rVV10 is usually too narrow, so it needn't be nearer the real one than the gap without."], "caution": "Some of these results are doubtful; see the notes after them.", "structure": {"cell": {"a": 6.14}, "sites": [["Pb", "4a", 0, 0, 0], ["Se", "4b", 0.5, 0.5, 0.5]], "relaxed_in": "r²SCAN+rVV10", "starting_structure": "a calculated one from the Materials Project"}, "values": {"host_band_gap_eV": 0.72, "stable_charges": [0, -1, -2], "transition_levels": [{"charges": "0/-1", "above_valence_band_eV": 0.0, "below_conduction_band_eV": 0.72, "kind": "shallow acceptor"}, {"charges": "-1/-2", "above_valence_band_eV": 0.0, "below_conduction_band_eV": 0.72, "kind": "shallow acceptor"}]}, "ground_state": {"method": "r²SCAN+rVV10", "program": "our DFT code", "energy_above_hull_meV_per_atom": 0, "magnetic_order": "none"}, "notes_on_the_results": {"notes": ["VASP then ran HSE06 on two of the defect's structures and on the perfect cell, with the atoms held. Those are the states that were stable in r²SCAN or might become so, and the hybrid hasn't tested any other charge. The valence-band top is the perfect cell's highest level, moved by r²SCAN's step from its k-point to the true top, and the gap of 0.7 eV is HSE06's by our DFT code. Spin–orbit coupling is left out, and may narrow that gap by up to about 1 eV.", "As the Fermi level rises through the gap, the defect's charge goes from 0 to −1, then −2. (0/−1) is shallow: no deeper state of its hole was found, and a hydrogen-like model with a calculated band mass of 0.15 free-electron masses binds it by under 0.01 eV. (−1/−2) is shallow: no deeper state of its hole was found, and a hydrogen-like model with a calculated band mass of 0.15 free-electron masses binds it by under 0.01 eV. No positive state was found to be stable in the gap.", "Counting from the valence-band top, the study from r²SCAN+rVV10's energies, in the same gap, has (0/−1) shallow, under 0.01 eV from the valence-band top by a hydrogen-like model; (−1/−2) shallow, under 0.01 eV from the valence-band top by a hydrogen-like model.", "At a charge of −2, its 6 nearest Se (at first 3.07 Å away) move about 0.05 Å outwards.", "In HSE06 some of the charge is in a band at a charge of −1, so that state is left out.", "These further numbers aren't settled. A state at a charge of −1 isn't counted, since some of the charge is in a band. If it is counted, then by HSE06's own states, at −1 and −2, (−1/−2) lies 0.17 eV inside the valence band. The energy of so spread a hole depends on the cell. At its one k-point, the perfect crystal's highest filled level lies 0.33 eV below the valence-band top, and the hole gains up to 0.08 eV by exchange with itself.", "The remaining notes are on the crystal's structure and ground state.", "The crystal's relaxation began in space group Pnma with 8 atoms in the primitive cell, and ended within 0.03 Å of the higher symmetry of space group Fm-3m.", "An estimate puts this formula's other structure higher. It rests on a stored DFT result in our DFT code's r²SCAN+rVV10."]}, "run_times": {"this_property": ["Our DFT code, r²SCAN single point, 2 runs (2 atoms): 3 s (6×6×6 k-mesh) and 4 s (9×9×9 k-mesh) on 4 vCPUs (AMD EPYC).", "Our DFT code, r²SCAN single point with band energies, 3 runs (2 atoms, 7×7×7 k-mesh): from 3 s (bands at 73 k-points) to 4 s (bands at 4 k-points) on 4 vCPUs (AMD EPYC), summing to 10 s.", "Our DFT code, HSE06 single point (2 atoms, 6×6×6 k-mesh): 6 s on 16 vCPUs (AMD EPYC).", "Our DFT code, r²SCAN DFPT Γ-point phonons, permittivity and Born charges with their ground state (2 atoms, 9×9×9 k-mesh, further k-points of its own for the field's response): 20 s on 4 vCPUs (AMD EPYC).", "Our DFT code, r²SCAN DFPT Γ-point phonons with their ground state (2 atoms, 14×14×14 k-mesh): 7 s on 16 vCPUs (AMD EPYC).", "pydefect, finite-size charge corrections, 19 runs: 2 to 3 s each on 4 vCPUs, summing to 44 s.", "Its runs, timed or not, include those on the perfect crystal, and the semilocal search for the defect's structures."]}}